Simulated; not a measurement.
{"material": "amorphous SiO₂/largely crystalline HfO₂ with an oxide layer of 50% Yb and 50% Zr, at 3.6×10¹⁴ cations/cm²", "family": "thinner and thicker dipole layers between amorphous silica and largely crystalline hafnia", "design": {"dopant": "Zr", "codopant": "Yb", "share": 50, "cations": 4}, "added_cations_1e14_per_cm2": {"Yb": 1.81, "Zr": 1.81}, "method": "Learned potentials made this structure. NEP89 quenched the two films, and PET-MAD relaxed them, and then, with every mass set to 25 u, melted the middle of the stack at 5000 K, held it at 3200 K for 4.5 ps, cooled it to 1400 K in 9 ps and then to 100 K, and relaxed it. r²SCAN in VASP at 420 eV (PAW, Γ point, dipole correction) then relaxed it for up to 12 steps, towards 0.12 eV/Å. Atoms tagged 0 stayed where the potentials put them, and those tagged 2 moved as one body. A threshold shift is the vacuum step of a blank, which is the same stack with a layer of HfO₂, less this stack's. The learned potential is poor for open 4f shells, so it melted Lu in place of Yb, and only the DFT relaxation tells the two apart. There Yb is trivalent, with its 4f electrons held in the core, so their levels are left out of the gap. Our DFT code has no PAW file of Eu, Gd or Yb with 4f in the core, so VASP calculated these cells. The undoped ones are our DFT code's. The blank's layer has as many cations as this one. What HSE06 adds to the blank is taken from a blank with eight. No cell was tested for whether bonds still join the silica to the hafnia.", "check_against_measurements": "At this dose the method failed its check. With La, Al and Y, mean shifts from the blank were 0.165 V off, where predicting no shift gives 0.166, though the three came out in the measured order. From the stack with no layer, which wasn't the check's zero, they were 0.05 V off. The measured values were interpolated or scaled from other doses, and the other elements and quantities are unchecked at this one. No measured shift was compared for Yb. No measured shift was compared for Zr.", "limits": "There is no silicon channel, gate metal or fixed charge, and the layer was put at the interface by hand. The potentials have no explicit long-range electrostatics. PET-MAD's energies favour large dipoles more than r²SCAN's do, so it probably exaggerates differences between layers. The slab's free faces can set its gap. The melt's height is fixed by an assumed volume for each oxide, which the added thickness mostly repeats.", "note": "This is one small glass. Its step scatters from glass to glass by 0.6 to 1.2 V, depending on the layer, so only the mean of many is a prediction. A state's shares are of its weight inside VASP's PAW spheres, and another division would give other shares.", "zero_of_the_shifts": "The blank only adds HfO₂ to HfO₂, which should shift nothing, yet its vacuum step lies 0.21 ± 0.05 V from that of the stack with no layer, for an unknown cause. So the zero of these shifts is unsure by about that much, and those from the blank were mostly more negative than the measured ones. This layer's mean shift is negative from the blank and positive from the stack with no layer, so the calculation doesn't show which way it moves a threshold.", "threshold_shift_of_all_cells_V": {"mean": -0.121, "standard_error": 0.069, "cells": 128, "mean_from_the_stack_with_no_layer": 0.092}, "r2SCAN": {"vacuum_step_hafnia_less_silica_eV": -1.113, "slab_gap_eV": 4.112, "highest_filled_state_shares": {"O": 0.92, "Si": 0.0, "Hf": 0.08, "Yb": 0.0, "Zr": 0.0}, "lowest_empty_state_shares": {"O": 0.13, "Si": 0.0, "Hf": 0.69, "Yb": 0.02, "Zr": 0.17}, "threshold_shift_V": -0.679, "largest_force_left_eV_per_angstrom": 0.081, "dopants": {"Yb": {"effective_coordination_number": 4.23, "oxygen_bond_angstrom": 2.163, "share_of_its_oxygens_on_Si": 0.44, "share_of_its_oxygens_on_Hf": 0.78}, "Zr": {"effective_coordination_number": 4.79, "oxygen_bond_angstrom": 2.065, "share_of_its_oxygens_on_Si": 0.3, "share_of_its_oxygens_on_Hf": 0.8}}, "Si_O_Si_bridges": 44, "oxygens_on_one_Si": 8, "O_O_bonds": 0}, "structure_from_the_learned_potentials": {"cell_angstrom": [10.5, 10.5, 28.0], "elements": "O Si O O O O O O O O O O O Si Si Si O O Si Si O O O O Si Si O Si Si O Si O Si O O O O Si O Si Si O O O Si O O O O O Si O O O O O O O Si O Si O Si O O Si Si Si Si O O O O Hf O O O Hf O O O Hf O O Hf O O Hf Hf O O Hf O O O O Hf O O O O Hf Hf O Hf O Hf Hf O Hf O O O Hf O O Hf O O Hf O O O Hf Hf O Hf O O O O Hf Hf O O Hf O O O O O Hf O O O O O O Yb O Zr O Yb Zr O", "tags": "10011000111011110011001000001110011011000111110101101001111000011100110012112122211122112221111112212122222121121222112122112111221221122111222111111111111", "positions_angstrom": [[4.578, 9.708, 13.03], [8.002, 7.991, 6.138], [7.133, 3.147, 7.509], [8.099, 6.345, 9.314], [1.733, 6.181, 11.315], [8.863, 3.274, 5.601], [6.727, 7.056, 5.751], [1.797, 2.548, 8.588], [8.67, 6.565, 11.897], [5.113, 5.021, 13.09], [1.953, 4.576, 13.657], [3.029, 1.208, 6.674], [8.701, 8.651, 13.305], [5.764, 9.818, 11.901], [9.728, 3.263, 11.886], [1.764, 6.077, 12.987], [7.755, 9.486, 5.476], [6.931, 1.698, 5.252], [5.155, 4.665, 11.555], [3.19, 0.041, 13.23], [6.109, 5.636, 7.884], [7.339, 0.576, 7.612], [10.275, 3.483, 10.367], [2.779, 5.827, 8.49], [5.842, 5.8, 6.297], [6.678, 1.872, 8.379], [9.803, 2.257, 8.057], [6.895, 0.259, 6.054], [4.542, 8.748, 9.456], [9.777, 4.467, 12.959], [9.308, 6.019, 13.29], [10.271, 7.116, 8.269], [10.006, 3.238, 6.738], [0.038, 10.08, 12.386], [5.56, 3.075, 11.47], [5.298, 10.439, 6.056], [6.233, 5.46, 10.639], [6.843, 2.125, 11.411], [10.113, 4.796, 7.184], [2.876, 5.554, 6.89], [8.895, 7.682, 8.928], [7.195, 1.838, 9.874], [8.228, 2.691, 12.017], [4.964, 9.893, 10.524], [8.335, 8.156, 11.8], [6.496, 0.742, 12.212], [8.03, 8.326, 7.723], [3.812, 4.991, 10.697], [1.516, 6.285, 6.305], [4.251, 9.945, 15.877], [0.799, 0.782, 11.762], [4.183, 9.732, 8.222], [5.323, 7.207, 15.028], [0.881, 2.665, 6.089], [4.234, 6.1, 6.166], [8.922, 8.587, 10.308], [2.255, 9.56, 14.174], [3.378, 7.764, 10.047], [2.887, 6.188, 10.109], [3.01, 3.944, 6.696], [10.464, 6.344, 6.845], [6.355, 4.455, 5.482], [4.367, 0.51, 7.259], [0.341, 2.222, 12.557], [0.45, 1.008, 10.198], [6.5, 6.282, 9.293], [2.219, 2.569, 7.008], [7.271, 3.165, 5.896], [0.341, 2.348, 9.302], [5.794, 7.752, 9.244], [9.401, 7.14, 5.839], [5.075, 1.674, 8.162], [7.203, 1.933, 19.128], [9.218, 10.094, 22.32], [3.963, 9.72, 18.91], [10.221, 9.854, 18.412], [5.718, 8.631, 20.927], [9.725, 4.416, 17.789], [2.218, 0.854, 20.74], [2.219, 3.379, 20.928], [7.469, 0.888, 22.696], [8.926, 8.174, 17.884], [10.374, 4.066, 15.924], [8.261, 6.218, 14.474], [7.467, 7.512, 21.216], [3.966, 6.138, 22.688], [2.893, 7.006, 13.656], [5.563, 0.869, 15.157], [2.219, 10.096, 22.321], [3.969, 8.946, 22.748], [9.216, 0.848, 20.737], [6.699, 3.076, 17.295], [8.675, 2.466, 17.162], [7.578, 9.971, 18.356], [2.422, 0.617, 11.947], [7.539, 7.424, 19.232], [7.342, 7.989, 15.05], [3.968, 0.888, 22.691], [2.218, 8.629, 20.929], [5.614, 1.26, 17.158], [5.719, 6.105, 20.735], [2.344, 6.349, 18.283], [3.968, 2.263, 21.221], [9.218, 3.374, 20.932], [5.718, 4.848, 22.317], [7.465, 3.698, 22.746], [3.967, 7.514, 21.218], [2.202, 2.727, 18.345], [7.467, 8.946, 22.743], [5.722, 0.172, 18.81], [3.941, 2.357, 19.123], [0.47, 3.695, 22.746], [0.678, 0.972, 15.03], [5.719, 10.097, 22.32], [9.22, 8.625, 20.928], [0.466, 6.136, 22.696], [9.049, 1.006, 18.584], [4.163, 6.848, 18.925], [9.222, 6.098, 20.736], [1.95, 9.56, 18.775], [2.212, 6.102, 20.738], [3.969, 3.698, 22.746], [9.737, 6.344, 17.623], [2.411, 0.468, 15.942], [0.468, 7.509, 21.222], [2.055, 8.99, 16.776], [6.172, 6.191, 18.419], [3.034, 6.33, 16.374], [0.469, 8.945, 22.748], [7.468, 6.139, 22.688], [6.834, 9.966, 14.87], [2.218, 4.846, 22.32], [7.467, 2.261, 21.222], [9.11, 8.683, 15.944], [2.411, 2.706, 16.243], [0.469, 2.26, 21.22], [5.718, 3.38, 20.926], [1.06, 7.692, 18.997], [5.4, 4.73, 17.164], [0.201, 2.4, 19.021], [5.721, 0.854, 20.739], [9.218, 4.846, 22.32], [0.466, 0.886, 22.692], [7.04, 7.374, 16.946], [1.389, 4.611, 18.298], [6.116, 2.88, 15.323], [7.679, 4.669, 18.274], [6.724, 8.53, 11.857], [10.439, 9.376, 14.331], [1.908, 0.82, 17.832], [3.494, 8.02, 15.307], [3.602, 1.283, 14.227], [4.724, 5.079, 15.104], [1.009, 3.114, 14.749], [0.304, 6.732, 13.528]]}, "structure_after_r2SCAN": {"cell_angstrom": [10.5, 10.5, 28.0], "elements": "O Si O O O O O O O O O O O Si Si Si O O Si Si O O O O Si Si O Si Si O Si O Si O O O O Si O Si Si O O O Si O O O O O Si O O O O O O O Si O Si O Si O O Si Si Si Si O O O O Hf O O O Hf O O O Hf O O Hf O O Hf Hf O O Hf O O O O Hf O O O O Hf Hf O Hf O Hf Hf O Hf O O O Hf O O Hf O O Hf O O O Hf Hf O Hf O O O O Hf Hf O O Hf O O O O O Hf O O O O O O Yb O Zr O Yb Zr O", "tags": "10011000111011110011001000001110011011000111110101101001111000011100110012112122211122112221111112212122222121121222112122112111221221122111222111111111111", "positions_angstrom": [[4.682, 9.671, 12.896], [8.002, 7.991, 6.138], [7.133, 3.147, 7.509], [8.128, 6.335, 9.309], [1.805, 6.241, 11.283], [8.863, 3.274, 5.601], [6.727, 7.056, 5.751], [1.797, 2.548, 8.588], [8.836, 6.586, 11.868], [5.156, 5.055, 13.058], [2.124, 4.635, 13.53], [3.029, 1.208, 6.674], [8.926, 8.679, 13.255], [5.921, 9.825, 11.849], [9.823, 3.295, 11.873], [1.914, 6.151, 12.943], [7.755, 9.486, 5.476], [6.931, 1.698, 5.252], [5.199, 4.672, 11.535], [3.382, 0.14, 13.091], [6.109, 5.636, 7.884], [7.339, 0.576, 7.612], [10.324, 3.523, 10.342], [2.779, 5.827, 8.49], [5.842, 5.8, 6.297], [6.678, 1.872, 8.379], [9.803, 2.257, 8.057], [6.895, 0.259, 6.054], [4.626, 8.764, 9.435], [9.908, 4.492, 12.943], [9.474, 6.049, 13.268], [10.271, 7.116, 8.269], [10.006, 3.238, 6.738], [0.253, 10.088, 12.348], [5.625, 3.089, 11.476], [5.298, 10.439, 6.056], [6.288, 5.454, 10.632], [6.924, 2.164, 11.406], [10.113, 4.796, 7.184], [2.876, 5.554, 6.89], [8.895, 7.682, 8.928], [7.22, 1.846, 9.865], [8.322, 2.719, 11.989], [5.174, 9.918, 10.441], [8.495, 8.174, 11.779], [6.582, 0.78, 12.223], [8.03, 8.326, 7.723], [3.866, 5.003, 10.663], [1.516, 6.285, 6.305], [4.54, 10.09, 15.689], [0.931, 0.831, 11.709], [4.183, 9.732, 8.222], [5.598, 7.341, 14.845], [0.881, 2.665, 6.089], [4.234, 6.1, 6.166], [9.004, 8.611, 10.273], [2.473, 9.686, 14.078], [3.468, 7.782, 10.029], [2.946, 6.214, 10.086], [3.01, 3.944, 6.696], [10.464, 6.344, 6.845], [6.355, 4.455, 5.482], [4.367, 0.51, 7.259], [0.457, 2.254, 12.51], [0.461, 1.028, 10.179], [6.532, 6.273, 9.286], [2.219, 2.569, 7.008], [7.271, 3.165, 5.896], [0.344, 2.366, 9.291], [5.86, 7.751, 9.222], [9.401, 7.14, 5.839], [5.075, 1.674, 8.162], [7.654, 1.988, 18.934], [9.682, 10.111, 22.124], [4.425, 9.766, 18.72], [10.634, 9.908, 18.208], [6.182, 8.647, 20.73], [10.124, 4.567, 17.663], [2.682, 0.87, 20.544], [2.682, 3.395, 20.732], [7.932, 0.904, 22.499], [9.31, 8.286, 17.768], [10.707, 4.236, 15.801], [8.419, 6.257, 14.444], [7.931, 7.528, 21.02], [4.43, 6.155, 22.491], [3.033, 7.114, 13.577], [5.892, 0.979, 14.958], [2.682, 10.112, 22.125], [4.433, 8.963, 22.551], [9.68, 0.864, 20.541], [7.167, 3.112, 17.074], [9.135, 2.518, 17.0], [8.004, 10.02, 18.226], [2.569, 0.72, 11.83], [7.996, 7.409, 19.064], [7.586, 8.07, 14.97], [4.432, 0.905, 22.495], [2.682, 8.645, 20.733], [6.064, 1.319, 16.953], [6.182, 6.121, 20.538], [2.748, 6.397, 18.166], [4.432, 2.28, 21.024], [9.682, 3.39, 20.735], [6.182, 4.864, 22.12], [7.929, 3.714, 22.55], [4.43, 7.531, 21.022], [2.627, 2.785, 18.208], [7.931, 8.962, 22.547], [6.164, 0.254, 18.611], [4.389, 2.387, 18.936], [0.933, 3.712, 22.55], [0.946, 1.061, 14.966], [6.183, 10.113, 22.124], [9.683, 8.642, 20.732], [0.929, 6.153, 22.5], [9.506, 1.073, 18.406], [4.57, 6.883, 18.793], [9.685, 6.114, 20.539], [2.432, 9.627, 18.633], [2.676, 6.119, 20.541], [4.432, 3.714, 22.55], [10.151, 6.468, 17.476], [2.714, 0.579, 15.808], [0.931, 7.525, 21.025], [2.428, 9.079, 16.637], [6.583, 6.217, 18.274], [3.429, 6.434, 16.253], [0.932, 8.961, 22.552], [7.931, 6.156, 22.491], [7.094, 10.027, 14.731], [2.681, 4.863, 22.123], [7.931, 2.277, 21.025], [9.37, 8.751, 15.837], [2.734, 2.777, 16.106], [0.932, 2.276, 21.024], [6.182, 3.397, 20.73], [1.503, 7.757, 18.846], [5.821, 4.751, 17.022], [0.667, 2.394, 18.878], [6.184, 0.871, 20.543], [9.682, 4.862, 22.124], [0.93, 0.902, 22.496], [7.289, 7.465, 16.845], [1.789, 4.666, 18.158], [6.599, 2.893, 15.13], [8.104, 4.73, 18.072], [6.889, 8.552, 11.87], [10.709, 9.375, 14.269], [2.372, 0.881, 17.727], [3.778, 8.17, 15.143], [3.88, 1.38, 14.043], [5.007, 5.257, 15.082], [1.26, 3.177, 14.648], [0.458, 6.772, 13.519]]}, "run_times": ["melt and quench of 2 cells with the learned potential PET-MAD, 64 runs (155 atoms): 2,494 to 3,785 s each on 4 vCPUs (AMD EPYC, Intel Xeon).", "r²SCAN relaxation in VASP, 128 runs (155 atoms): 905 to 5,719 s each on 16 vCPUs (AMD EPYC, Intel Xeon).", "HSE06 single point in VASP, 4 runs (155 atoms): 1,157 to 1,692 s each on 16 vCPUs (AMD EPYC, Intel Xeon)."]}